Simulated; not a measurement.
{"formula": "LaScRuGe2", "space_group": "I-4m2", "property": "optical response and colour of a metal", "method": {"name": "r²SCAN", "program": "dft", "known_error": "In our tests on 21 metals, its reflectance near 633 nm missed the measured one by 4 percentage points in the median, but by 19 to 28 in copper, TiN and AuAl₂, and in an earlier test by 38 in VN."}, "notes": ["The spectrum is that of independent particles, without local fields or spin–orbit coupling. The free electrons' damping isn't calculated, but taken as 0.1 eV. The transitions between bands are smeared by 0.1 eV, and their lifetimes, which would smooth peaks and dips, are left out.", "A reflectance is a flat surface's at normal incidence, and the colour is that of its mirror reflection in daylight. They and ε are means over polarisations. The film is free-standing and has that mean ε, and the sunlight is AM1.5G. The sphere is far smaller than the wavelength, and a value for a range is a mean over photon energy. The dip is the lowest clear local minimum from 390 to 750 nm, and its place is only rough.", "r²SCAN misplaces the f levels of La, so the transitions from or to them are unreliable.", "The lowest plasmon is taken as the first energy at which ε₁ rises through zero with an ε₂ under 2, or under 5 if that zero is sharp. The strongest peak of energy loss can lie far higher. Over 8 eV ε₁ often grazes zero, so the plasmon can be many eV wide, and another zero could have counted. Its energy hasn't been tested against measurement."], "structure": {"cell": {"a": 4.167, "c": 11.715}, "sites": [["La", "2a", 0, 0, 0], ["Sc", "2c", 0, 0.5, 0.25], ["Ru", "2d", 0, 0.5, 0.75], ["Ge", "4e", 0, 0, 0.3894]], "relaxed_in": "r²SCAN", "starting_structure": "a calculated one from the Alexandria database"}, "values": {"unscreened_plasma_energy_of_free_electrons_eV": 3.27, "least_unscreened_plasma_energy_over_polarisations_eV": 2.48, "polarisation_of_plasmon_and_onset": "across c", "lowest_plasmon_eV": 15.33, "interband_onset_eV": null, "reflectance_percent": {"450 nm": 45, "550 nm": 51, "633 nm": 50, "650 nm": 51}, "permittivity_at_633_nm": {"ε1": 5.6, "ε2": 20}, "dip_in_reflectance": {"wavelength_nm": 440, "reflectance_percent": 45}, "interband_ε2": {"0.5 eV": 22, "0.75 eV": 19, "1 eV": 23, "1.25 eV": 21, "1.5 eV": 17, "2 eV": 20, "3 eV": 17, "5 eV": 8.9}, "colour_CIELAB": {"L*": 76, "a*": 0, "b*": 4, "C*": 4}, "sunlight_absorbed_by_an_opaque_piece_percent": 50, "daylight_through_a_10_nm_film_percent": 24, "width_of_hyperbolic_range_eV": 0.0, "absorption_of_a_small_sphere_in_water_um2_per_um3": {"400 to 700 nm": 13, "700 to 1350 nm": 4.8}, "mean_interband_ε2_from_800_to_2500_nm": 20}, "ground_state": {"method": "r²SCAN", "program": "dft", "energy_above_hull_meV_per_atom": 81, "magnetic_order": "none"}, "notes_on_the_results": {"notes": ["The free electrons' plasma energy is 3.27 eV (3.6 across c and 2.5 along c). The plasmon is given for light polarised across c, where the crystal conducts best. That polarisation's ε₁ first rises through zero at 0.75 eV, but with an ε₂ of 22 that is too damped to count as a plasmon. The lowest zero that is sharp, or has little loss, is the plasmon at 15.33 eV.", "Up to 8 eV, the mean ε₂ of the transitions between bands has local peaks of 23 at 1.0 eV and 24 at 1.8 eV. For light polarised across c, the ε₂ of the transitions between bands is already over 1 at 0.3 eV, the lowest energy that is looked at, so no onset is given. A clear window, in which it stays under 1 just above the plasmon, is looked for only where the plasmon lies under 5 eV.", "The absorption of a small sphere of it in water has no strong, clear peak between 0.5 and 5 eV, but rises to 52 μm² per μm³ by 5 eV. The sphere's plasmon needs ε₁ near −3.5 and a small ε₂.", "From 4.51 eV to 5.76 eV, ε₁ is negative for one polarisation and positive for another, and that is the widest of several such stretches. But to count as hyperbolic it has to be larger in size than ε₂ in both, and no such range is 0.05 eV wide. Within that stretch it comes nearest at 4.92 eV, where ε is 0.97 + 8.2i across c and −2.7 + 9.3i along c."]}, "run_times": {"this_property": ["r²SCAN single point with independent-particle optics (5 atoms, 576 k-points, 86 bands, k·p interpolation between the k-points): 97 s on 4 vCPUs (Intel Xeon)."]}}